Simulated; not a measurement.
{"formula": "VPt", "space_group": "Pmma", "property": "lattice thermal conductivity", "of": {"temperature_K": 600}, "method": {"name": "the phonons' Boltzmann equation with three-phonon, four-phonon and isotope scattering but none by electrons or spins, and wave-like tunnelling between branches, on forces from r²SCAN", "program": "The DFT code, phono3py 4.13 and FourPhonon 1.3, with our own scripts for the force constants", "known_error": "In our test on six metals, against the lattice's part in published calculations that have the electrons' scattering, three came within 15% and three were about 2 to 4 times too high, and four carbides and nitrides that we checked for their high values were 4 to 9 times too high."}, "notes": ["The conductivity is a mean over directions, for the perfect lattice as it is at 0 K, whether or not that survives to this temperature.", "The force constants were fitted to the forces in 90 randomly displaced supercells, without the long-range forces of Born charges, which need a gap.", "The forces are those of its antiferromagnetic order at 0 K. Heat that the spins carry is left out, and so is their scattering of phonons.", "In r²SCAN the crystal has no gap, or one of under 0.1 eV. Heat that electrons carry, which is most of a good metal's, is left out, and so is their scattering of phonons. In our test, InAs, InSb and black phosphorus, whose calculated gaps are under 0.1 eV, came within 13% of their measured conductivities. Cu, TiC and θ-TaN came within 15% of the lattice's part in published calculations that have that scattering, but W was 4 times as high. Al was about 2 to 3.5 times as high as published even without it.", "The strongest bonds set the cubic forces' share, which says little of a loosely held atom.", "The carriers' medians are weighted by the heat that each mode carries, and that of the free path needn't be the product of the other two. These medians follow whichever modes still carry the heat, so more scattering can raise them.", "The carriers' speed along a direction is only its part that way, and the figures that name no direction are of the mean.", "Branches are counted from the lowest at each wavevector.", "The phonons' mesh has 3,887 wavevectors, and a listed mode's share of the heat is that of all its equivalent wavevectors together. The modes nearest Γ also stand for the longer waves that the mesh misses, so their shares, and those of the lowest frequencies, depend on the mesh.", "Tunnelling between branches is in the conductivity, and is left out of the shares of the heat and of the medians. Tunnelling isn't calculated again for any figure in grains, with one isotope or without four-phonon scattering.", "The grains' walls are taken to scatter every phonon.", "The heat capacity and the diffusivity too are the vibrations' alone.", "The supercells' electrons are smeared by 0.2 eV, which weakens any anomaly that comes from the Fermi surface.", "Wavevectors q are in the reciprocal axes of the conventional cell.", "The values leave out spin–orbit coupling.", "The remaining notes are on the crystal's structure and ground state.", "r²SCAN can give a metal moments that are too large, or that the real one lacks, and can choose the wrong order."], "caution": "Some of these results are doubtful; see the notes after them.", "structure": {"cell": {"a": 4.455, "b": 2.699, "c": 4.77}, "sites": [["V", "2e", 0.25, 0, 0.1724], ["Pt", "2f", 0.25, 0.5, 0.6766]], "relaxed_in": "r²SCAN", "starting_structure": "a calculated one from the Materials Project"}, "values": {"conductivity_W_per_m_K": 7.8, "conductivity_by_axis_W_per_m_K": {"a": 5.7, "b": 13, "c": 4.8}, "isotopically_pure_conductivity_W_per_m_K": 7.8, "conductivity_in_100_nm_grains_W_per_m_K": 5.7, "lattice_thermal_diffusivity_mm2_per_s": 2.7, "isochoric_heat_capacity_MJ_per_m3_K": 2.84, "heat_carriers": {"median_free_path_nm": 18, "median_speed_km_per_s": 2.5, "median_lifetime_ps": 7.4, "percent_of_heat_capacity_that_carries_half_the_heat": 2.5}, "heat_carriers_along_the_best_direction": {"median_speed_km_per_s": 2.1, "median_lifetime_ps": 5.7, "percent_of_heat_capacity_that_carries_half_the_heat": 3.6}, "heat_carriers_along_the_worst_direction": {"median_speed_km_per_s": 1.9, "median_lifetime_ps": 13, "percent_of_heat_capacity_that_carries_half_the_heat": 0.28}, "frequency_below_which_heat_is_carried_cm-1": {"50%": 80, "90%": 179}, "percent_of_heat_by_frequency_cm-1": {"0 to 25": 7, "25 to 50": 22, "50 to 75": 17, "75 to 100": 16, "100 to 125": 12, "125 to 150": 9, "150 to 175": 7, "175 to 200": 4, "200 to 225": 4, "over 225": 3}, "percent_of_heat_by_branch": {"1": 18, "2": 21, "3": 29, "4": 7, "5": 7, "6": 8, "7 to 12": 10}, "modes_that_carry_the_most_heat": [{"branch": 3, "at": "q = (0, 0, 1/13)", "equivalent_wavevectors": 2, "frequency_cm-1": 28, "speed_km_per_s": 5.1, "lifetime_ps": 99, "percent_of_heat": 2.3}, {"branch": 3, "at": "q = (1/13, 0, 0)", "equivalent_wavevectors": 2, "frequency_cm-1": 31, "speed_km_per_s": 5.2, "lifetime_ps": 72, "percent_of_heat": 2.0}, {"branch": 3, "at": "q = (1/13, 0, 1/13)", "equivalent_wavevectors": 4, "frequency_cm-1": 40, "speed_km_per_s": 4.8, "lifetime_ps": 41, "percent_of_heat": 1.5}, {"branch": 3, "at": "q = (1/13, 1/23, 1/13)", "equivalent_wavevectors": 8, "frequency_cm-1": 46, "speed_km_per_s": 4.5, "lifetime_ps": 25, "percent_of_heat": 1.5}, {"branch": 3, "at": "q = (0, 1/23, 0)", "equivalent_wavevectors": 2, "frequency_cm-1": 30, "speed_km_per_s": 5.6, "lifetime_ps": 51, "percent_of_heat": 1.4}, {"branch": 2, "at": "q = (1/13, 0, 1/13)", "equivalent_wavevectors": 4, "frequency_cm-1": 24, "speed_km_per_s": 2.9, "lifetime_ps": 87, "percent_of_heat": 1.2}, {"branch": 2, "at": "q = (1/13, 1/23, 1/13)", "equivalent_wavevectors": 8, "frequency_cm-1": 31, "speed_km_per_s": 3.3, "lifetime_ps": 33, "percent_of_heat": 1.0}, {"branch": 3, "at": "q = (0, 1/23, 1/13)", "equivalent_wavevectors": 4, "frequency_cm-1": 38, "speed_km_per_s": 4.9, "lifetime_ps": 26, "percent_of_heat": 1.0}], "heat_capacity_weighted_anharmonic_linewidth_percent_of_frequency": 1.4, "cubic_forces_at_classical_thermal_displacements_percent_of_harmonic": 20, "four_phonon_percent_of_heat_carrying_phonons_scattering": 10, "tunnelling_percent_of_conductivity": 1}, "ground_state": {"method": "r²SCAN", "program": "dft", "energy_above_hull_meV_per_atom": 0, "magnetic_order": "antiferromagnetic"}, "notes_on_the_results": {"notes": ["Its phonons live so long that scattering by electrons, which is left out, may well dominate. So the conductivity may be several times too high, and fall too fast with temperature.", "The conductivity would be 15% higher without four-phonon scattering, and 4% lower in the relaxation-time approximation.", "Our own correction for the longest sound waves, which phono3py's mesh samples poorly, gives 8% of the conductivity.", "A separate calculation of its harmonic spectrum, by frozen waves, found no imaginary mode at its own wavevectors."]}, "run_times": {"this_property": ["Drawing of randomly displaced supercells: 2 s on 4 vCPUs (Intel Xeon).", "r²SCAN single point, 94 runs (spin-polarised): from 71 s (24 atoms, 60 k-points) to 15 min (40 atoms, 45 k-points) on 16 vCPUs, summing to 5.8 h.", "phono3py and FourPhonon, phonon Boltzmann transport with three-phonon scattering and randomly sampled four-phonon processes, after a fit of force constants to given forces (4 atoms, 3,887 three-phonon q-points): 8.1 min on 16 vCPUs (AMD EPYC).", "Together these used 94 vCPU-hours."]}}